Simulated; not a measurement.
{"formula": "Ag2InGaS4", "space_group": "I-4", "property": "Pockels effect", "method": {"name": "r²SCAN perturbation theory for χ⁽²⁾, the Raman tensors, the Born charges and the vibrations at Γ, in a clamped cell at 0 K and at low optical frequency", "program": "The DFT code, with our own scripts for combining those by Veithen, Gonze and Ghosez's formula", "known_error": "In our tests on three crystals whose gaps in r²SCAN are under 1.5 eV, CdSe's r was 0.9 times the measured one, GaAs's 1.4 times, and CuCl's had the wrong sign."}, "notes": ["r is in Voigt's notation, with x, y and z along a, b and c. Symmetry gives the entries that aren't listed, and all change sign in the inverted crystal.", "Each largest value is over all polarisations of the light and directions of the field. The field's sense, which isn't given, is the one that makes r positive, and its parts' signs follow that.", "A field E changes the refractive index n by −n³rE/2.", "The remaining notes are on the crystal's structure and ground state.", "r²SCAN puts Cu's and Ag's filled d levels too high, so such a compound's gap is typically 0.6 to 1.1 eV too narrow, and can close."], "structure": {"cell": {"a": 5.824, "c": 10.872}, "sites": [["Ag", "2a", 0, 0, 0], ["Ag", "2c", 0, 0.5, 0.25], ["In", "2b", 0, 0, 0.5], ["Ga", "2d", 0, 0.5, 0.75], ["S", "8g", 0.2244, 0.2653, 0.6316]], "relaxed_in": "r²SCAN", "starting_structure": "a calculated one from the Materials Project"}, "values": {"largest_r_pm_per_V": 3.97, "largest_n3r_pm_per_V": 64.2, "largest_n3r_over_the_permittivity_along_the_field_pm_per_V": 6.85, "of_the_largest_r": {"light_polarised": "at θ = 54° from z and φ = −36° from x", "field": "at θ = 57° from z and φ = −35° from x", "electrons_part_pm_per_V": 2.06, "ions_part_pm_per_V": 1.91, "clamped_permittivity_along_the_field": 9.37, "vibrations_that_give_most": [{"frequency_cm-1": 215, "part_pm_per_V": 0.64, "kinetic_energy": "84% on S and 12% on Ag"}, {"frequency_cm-1": 201, "part_pm_per_V": 0.63, "kinetic_energy": "79% on S and 14% on Ga"}, {"frequency_cm-1": 137, "part_pm_per_V": 0.43, "kinetic_energy": "35% on Ga, 26% on Ag, 21% on In and 18% on S"}]}, "r_pm_per_V": {"r41": -3.28, "r63": -3.18, "r51": 1.15, "r13": 1.05}, "electrons_parts_pm_per_V": {"r41": -1.49, "r63": -1.46, "r51": 1.18, "r13": 1.15}, "ions_parts_pm_per_V": {"r41": -1.79, "r63": -1.72, "r51": -0.03, "r13": -0.09}, "refractive_indices_for_light_polarised": {"across c": 2.54, "along c": 2.509}}, "ground_state": {"method": "r²SCAN", "program": "dft", "energy_above_hull_meV_per_atom": 0, "magnetic_order": "none"}, "notes_on_the_results": {"notes": ["The electrons' response keeps r²SCAN's own gap, which is about 1.2 eV on its k-mesh, though a mesh can miss the band edges. The cell is clamped, as above its acoustic resonances, so the part that a piezoelectric strain adds is left out.", "The product n³r is largest for about the same light and field as r.", "The ratio of n³r to the clamped permittivity along the field is largest for about the same light and field as r."]}, "run_times": {"this_property": ["r²SCAN DFPT Raman tensors and χ⁽²⁾ with their ground state (8 atoms, 4×4×4 k-mesh, 8×8×8 k-mesh for the field's response in a reduced basis): 21 min on 16 vCPUs (Intel Xeon).", "r²SCAN DFPT Γ-point phonons, permittivity and Born charges with their ground state (8 atoms, 128 k-points, 224-point k-mesh for the field's response in a reduced basis): 6.4 min on 16 vCPUs (Intel Xeon).", "Together these used 7.3 vCPU-hours."]}}